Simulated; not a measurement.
{"material": "amorphous Ti₆₅P₁₈Al₁₇", "nominal_atomic_percent": {"Al": 17.0, "P": 18.0, "Ti": 65.0}, "how_its_cells_were_made": "The learned potential PET-MAD-S 1.6 cooled 6 melts of about 100 atoms (starting temperature 2000 to 2500 K) at 22 to 27 K/ps, with its pressure corrected to DFT's, to 45% of their starting temperature, and then to 300 K in a few ps. VASP, in r²SCAN at one k-point, without spin, then relaxed each glass's atoms and volume at 0 K. So fast a quench leaves more disorder than a real glass has, and the composition may really crystallise or unmix.", "cells": 6, "density": {"method": "The volume that VASP's r²SCAN gave after the learned potential's quench.", "known_error": "Against 31 measured amorphous metals it was 3% high on average, and its root-mean-square error in a change was 9%.", "g_per_cm3": 4.29}, "resistivity": {"method": "Calculated by the Kubo–Greenwood formula, in r²SCAN without spin, by our plane-wave PAW DFT code, at 500 eV on a shifted 3×3×3 mesh. The formula's delta function is broadened to a half-width of 0.1 eV at 1/e of its height. The cells' conductivities are averaged over the axes and then over the cells. The structure is VASP's relaxed one, with no thermal motion, so the temperature enters only by the Fermi function. Spin–orbit coupling, localisation beyond the cell, and a real sample's impurities, voids and surfaces are left out.", "known_error": "It narrowly missed our bar on 93 measured amorphous metals with under 40% of Mn, Fe and Co. It was about 10% low on average, and the root-mean-square error of the logarithm was 26% (32% among films), against 53% for one constant. By a split made afterwards, the 71 that are based on transition metals give 21% against 28%, with 83% of clearly different pairs in the right order, where our bar is 85%. All ten that measure over 300 µΩ cm came out at 0.4 to 0.7 of that. Only one of the 93 held nitrogen, and none was a boride or phosphide of an early transition metal.", "numerical_tests": "In tests on other cells, a 4×4×4 mesh moved seven resistivities by −2 to +7%. In PBEsol, 200 atoms moved three glasses' by about 1%, and raised a better conductor's by 19%. Our own sum on VASP's matrix elements agreed within 3% in three cells, in r²SCAN and PBEsol.", "cautions": ["Some of these results are doubtful; see the notes after them."], "at_300_k_microohm_cm": 210.0, "its_standard_error_over_the_cells": 6.0, "by_cell_microohm_cm": {"1": 204.0, "2": 200.0, "3": 226.0, "4": 232.0, "5": 191.0, "6": 216.0}, "at_other_broadenings_microohm_cm": {"0.05 eV": 222.0, "0.2 eV": 203.0, "0.4 eV": 194.0}, "notes_on_the_results": {"cautions": ["In cells 3, 4 and 6, the program found no broadening at which the conductivity is level at 300 K.", "The ten checked alloys that were calculated at over 200 µΩ cm came out at 0.5 to 1.4 of their measured values, and mostly too low."]}}, "thermal_conductivity": {"method": "The electrons' part is from the same Kubo–Greenwood sums, in r²SCAN without spin, by our plane-wave PAW DFT code. The vibrations' part is by the harmonic theory of Allen and Feldman, in r²SCAN without spin, by our plane-wave PAW DFT code. That relaxed the atoms of cells 1 and 2 again, and found the force constants by perturbation theory, at 500 eV and Γ with the levels smeared by 0.2 eV. They were interpolated to 4×4×4 wavevectors, and the theory's delta function was given a standard deviation of 0.74 to 0.78 meV. The structure is frozen at every temperature. Anharmonicity and the long free paths of sound waves are left out.", "known_error": "It failed our check on 17 totals from laboratories, with a root-mean-square error of the logarithm of 44%, against 42% for a guess from one resistivity for all. Without one paper's three Fe–Sn films, whose values are indirect, those are 27 and 39%. By a split made afterwards, the seven non-magnetic ones, all bulk glasses of Zr or Pd, give 9 and 15%, but are too few to judge by. The electrons' part has the resistivity's error. In five non-magnetic glasses the vibrations' part was 0.4 to 0.8 of what the measured total leaves after the Wiedemann–Franz law. Only room temperature was compared.", "total_at_300_k_w_per_m_k": 4.32, "electrons_part_at_300_k_w_per_m_k": 3.51, "their_lorenz_number_v2_per_k2": 2.46e-08, "vibrations_part_at_300_k_w_per_m_k": 0.81, "total_by_temperature_w_per_m_k": {"100 K": 1.7, "150 K": 2.43, "200 K": 3.08, "250 K": 3.71, "300 K": 4.32, "400 K": 5.55, "500 K": 6.78, "600 K": 8.02}}, "thermopower": {"method": "The same Kubo–Greenwood sums, in r²SCAN without spin, by our plane-wave PAW DFT code.", "known_error": "It isn't converged in the mesh or the broadening, and halving or doubling that flipped its sign in about a third of 270 alloys. In three papers' nine glasses, eight of them based on Ca or Ga, its sign was right, and its root-mean-square error was 4 µV/K, against 6 for guessing zero. It didn't follow their changes with composition.", "at_300_k_microvolt_per_k": -0.1, "its_standard_error_over_the_cells": 1.0, "at_other_broadenings_microvolt_per_k": {"0.05 eV": -2.6, "0.2 eV": 1.1}}, "density_of_states": {"method": "Our sums over the same levels, in r²SCAN without spin, by our plane-wave PAW DFT code, each broadened by exp(−x²/s²) with s = 0.15 eV, and counting both spins.", "known_error": "It wasn't checked against measurements. A measured Sommerfeld coefficient is larger than the bare one, by the electrons' coupling to vibrations and spins.", "at_the_fermi_level_per_ev_and_atom": 0.83, "bare_sommerfeld_coefficient_mj_per_k2_and_mole_of_atoms": 2.0, "by_depth_below_the_fermi_level_per_ev_and_atom": {"0.5 eV": 1.05, "1 eV": 1.06, "1.5 eV": 0.82, "2 eV": 0.55, "2.5 eV": 0.38, "3 eV": 0.29, "3.5 eV": 0.42, "4 eV": 0.52, "4.5 eV": 0.44, "5 eV": 0.39, "5.5 eV": 0.36, "6 eV": 0.19, "6.5 eV": 0.14, "7 eV": 0.11, "7.5 eV": 0.05, "8 eV": 0.07}}, "thermodynamics": {"method": "Our harmonic sums over the modes of cells 1 and 2, in r²SCAN without spin, by our plane-wave PAW DFT code, at constant volume and with no part for electrons or spins.", "known_error": "They weren't checked against measurements. They leave out anharmonicity, expansion, the glass transition and the configurational entropy.", "heat_capacity_j_per_g_k": {"100 K": 0.271, "150 K": 0.396, "200 K": 0.468, "250 K": 0.51, "300 K": 0.536, "400 K": 0.564, "500 K": 0.578, "600 K": 0.586}, "vibrational_entropy_at_300_k_j_per_k_and_mole_of_atoms": 25.6, "zero_point_energy_mev_per_atom": 44.3}, "run_times": ["r²SCAN ground state and Kubo–Greenwood sums in our DFT code, 6 runs (98 to 102 atoms): 174 to 228 s each on 16 vCPUs (AMD EPYC).", "r²SCAN relaxation, perturbation theory and Allen–Feldman sums in our DFT code, 2 runs (98 to 102 atoms): 528 to 624 s each on 16 vCPUs (AMD EPYC)."]}